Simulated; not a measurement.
{"formula": "Sr3Ag4Ge4", "space_group": "Immm", "property": "optical response and colour of a metal", "method": {"name": "r²SCAN", "program": "dft", "known_error": "In our tests on 21 metals, its reflectance near 633 nm missed the measured one by 4 percentage points in the median, but by 19 to 28 in copper, TiN and AuAl₂, and in an earlier test by 38 in VN."}, "notes": ["The spectrum is that of independent particles, without local fields or spin–orbit coupling. The free electrons' damping isn't calculated, but taken as 0.1 eV. The transitions between bands are smeared by 0.1 eV, and their lifetimes, which would smooth peaks and dips, are left out.", "A reflectance is a flat surface's at normal incidence, and the colour is that of its mirror reflection in daylight. They and ε are means over polarisations. The film is free-standing and has that mean ε, and the sunlight is AM1.5G. The sphere is far smaller than the wavelength, and a value for a range is a mean over photon energy.", "r²SCAN puts the filled d bands of Ag too high, so any transitions from them begin too low, in a true metal by some tenths of an eV.", "The lowest plasmon is taken as the first energy at which ε₁ rises through zero with an ε₂ under 2, or under 5 if that zero is sharp. The strongest peak of energy loss can lie far higher. Over 8 eV ε₁ often grazes zero, so the plasmon can be many eV wide, and another zero could have counted. Its energy hasn't been tested against measurement."], "structure": {"cell": {"a": 4.459, "b": 4.496, "c": 26.175}, "sites": [["Sr", "2a", 0, 0, 0], ["Sr", "4j", 0.5, 0, 0.3505], ["Ag", "4i", 0, 0, 0.2505], ["Ag", "4j", 0.5, 0, 0.096], ["Ge", "4i", 0, 0, 0.4532], ["Ge", "4j", 0.5, 0, 0.1946]], "relaxed_in": "r²SCAN", "starting_structure": "a calculated one from the Open Quantum Materials Database"}, "values": {"unscreened_plasma_energy_of_free_electrons_eV": 4.02, "least_unscreened_plasma_energy_over_polarisations_eV": 3.81, "polarisation_of_plasmon_and_onset": "along b", "lowest_plasmon_eV": 12.24, "interband_onset_eV": null, "reflectance_percent": {"450 nm": 38, "550 nm": 40, "633 nm": 40, "650 nm": 40}, "permittivity_at_633_nm": {"ε1": 0.08, "ε2": 9.0}, "interband_ε2": {"0.5 eV": 49, "0.75 eV": 30, "1 eV": 17, "1.25 eV": 15, "1.5 eV": 9.7, "2 eV": 8.9, "3 eV": 8.9, "5 eV": 6.5}, "colour_CIELAB": {"L*": 70, "a*": 0, "b*": 2, "C*": 2}, "sunlight_absorbed_by_an_opaque_piece_percent": 48, "daylight_through_a_10_nm_film_percent": 46, "width_of_hyperbolic_range_eV": 0.0, "absorption_of_a_small_sphere_in_water_um2_per_um3": {"400 to 700 nm": 21, "700 to 1350 nm": 12}, "mean_interband_ε2_from_800_to_2500_nm": 22}, "ground_state": {"method": "r²SCAN", "program": "dft", "energy_above_hull_meV_per_atom": 49, "magnetic_order": "none"}, "notes_on_the_results": {"notes": ["The free electrons' plasma energy is 4.02 eV (4.0 along a, 4.2 along b and 3.8 along c). The plasmon is given for light polarised along b, where the crystal conducts best. That polarisation's ε₁ first rises through zero at 1.67 eV, but with an ε₂ of 9.7 that is too damped to count as a plasmon. The lowest zero that is sharp, or has little loss, is the plasmon at 12.24 eV.", "For light polarised along b, the ε₂ of the transitions between bands is already over 1 at 0.3 eV, the lowest energy that is looked at, so no onset is given. A clear window, in which it stays under 1 just above the plasmon, is looked for only where the plasmon lies under 5 eV.", "At 633 nm, by axis, ε is 4.7 + 4.2i along a, 0.94 + 11i along b and −5.4 + 12i along c. Depending on the polarisation, it reflects 22% along a, 42% along b and 56% along c, a contrast of 35 points by the unrounded values.", "Between 0.5 and 5 eV, a small sphere of it in water absorbs with its most prominent peak at 1.52 eV, where its cross-section for each volume is 16 μm² per μm³ and ε is −0.38 + 4.0i for the polarisation that absorbs most. By 5 eV that cross-section has risen further, to 72. The sphere's plasmon needs ε₁ near −3.5 and a small ε₂.", "From 1.55 eV to 4.56 eV, ε₁ is negative for one polarisation and positive for another, and that is the widest of several such stretches. But to count as hyperbolic it has to be larger in size than ε₂ in both, and no such range is 0.05 eV wide. Within that stretch it comes nearest at 1.76 eV, where ε is 3.0 + 3.6i along a, 0.88 + 11i along b and −9.5 + 12i along c."]}, "run_times": {"this_property": ["r²SCAN single point with independent-particle optics (11 atoms, 240 k-points, 172 bands, k·p interpolation between the k-points): 2.9 min on 4 vCPUs (AMD EPYC)."]}}